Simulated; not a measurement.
{"formula": "Ag2HgSnTe2S2", "space_group": "C2", "property": "point defect", "of": {"defect": "Sb on Sn's site"}, "method": {"name": "HSE06 supercell at one k-point, with the atoms held where r²SCAN+rVV10 left them after a search in PBEsol, and corrected for its size", "program": "VASP 6.6.1, with our DFT code for the band gap and the permittivities, and pydefect 0.10.1 for the correction"}, "notes": ["Charges from +1 to −1 were calculated, in a supercell of 48 atoms whose images lie 11.4 Å apart. There, at one mean-value k-point, away from Γ, VASP relaxed eleven defect structures with PBEsol, and then, with r²SCAN+rVV10, the best at each charge that the defect held. A relaxation stops, often at its first step in the second functional, once it is predicted to gain under 4 meV more in the first or 8 meV in the second, and that gain is counted. One that runs out of steps may have up to 50 meV left. The size correction (after Kumagai and Oba) uses a static permittivity of 13.5 to 17.2 by axis, from our DFT code's perturbation theory with r²SCAN. That functional gives this crystal a direct gap of only 0.26 eV, so the permittivity is a rough one, from a coarse k-mesh that avoids the points of high symmetry.", "Only the nearest neighbours are listed, so longer bonds may be left out.", "The remaining notes are on the crystal's structure and ground state.", "The ground state's two gaps alone don't show whether spin–orbit coupling has inverted the bands.", "r²SCAN+rVV10 puts Cu's and Ag's filled d levels too high, so such a compound's gap is typically 0.6 to 1.1 eV too narrow, and can close."], "caution": "Some of these results are doubtful; see the notes after them.", "structure": {"cell": {"a": 13.695, "b": 6.025, "c": 6.037, "beta": 115.1}, "sites": [["Ag", "4c", 0.247, 0, 0.3164], ["Hg", "2a", 0, 0.5451, 0], ["Sn", "2b", 0, 0.0584, 0.5], ["Te", "4c", 0.1405, 0.7852, 0.8666], ["S", "4c", 0.1143, 0.2687, 0.3588]], "relaxed_in": "r²SCAN+rVV10", "starting_structure": "a calculated one from the Open Quantum Materials Database"}, "values": {"host_band_gap_eV": 0.65, "stable_charges": [1, 0], "further_charges_may_be_stable": true, "transition_levels": [{"charges": "+1/0", "above_valence_band_eV": null, "below_conduction_band_eV": null}]}, "ground_state": {"method": "r²SCAN+rVV10", "program": "our DFT code", "energy_above_hull_meV_per_atom": 59, "magnetic_order": "none"}, "notes_on_the_results": {"notes": ["VASP then ran HSE06 on two of the defect's structures and on the perfect cell, with the atoms held. Those are the states that were stable in r²SCAN or might become so, and the hybrid hasn't tested any other charge. The valence-band top is the perfect cell's highest level, moved by r²SCAN's step from its k-point to the true top, and the gap of 0.7 eV is HSE06's by our DFT code. These values leave out spin–orbit coupling, which narrows the ground state's gap by 0.07 eV.", "As the Fermi level rises through the gap, the defect's charge goes from +1 to 0. (+1/0) isn't settled: at a charge of 0, not every starting structure settled in the search for a distortion that traps its electron. It isn't known whether the defect can turn negative.", "Counting from the valence-band top, the study from r²SCAN+rVV10's energies, in the same gap, has (+1/−1) unsettled at 0.62 eV. Not all of that study's levels are settled.", "At a charge of +1, it has 2 S at 2.41 Å and 2 Te at 2.81 Å, where Sn had 2 S at 2.43 Å and 2 Te at 2.77 Å."], "on_the_method": {"known_error": "Twenty donors' levels were 0.13 eV from measured ones on average, but the eight deeper than 0.1 eV were 0.3 off and the worst 1.2."}}, "run_times": {"this_property": ["Our DFT code, r²SCAN single point, 2 runs (8 atoms): 6 s (48 k-points) and 18 s (200 k-points) on 4 vCPUs (AMD EPYC).", "Our DFT code, r²SCAN single point with band energies (8 atoms, 96 k-points, bands at 194 k-points): 19 s on 16 vCPUs (AMD EPYC).", "Our DFT code, r²SCAN single point with band energies, 3 runs (8 atoms, 96 k-points): from 13 s (bands at 6 k-points) to 19 s (bands at 16 k-points) on 4 vCPUs (AMD EPYC), summing to 48 s.", "Our DFT code, HSE06 single point with band energies, 2 runs (8 atoms, 75 k-points): 2.7 min (bands at 5 k-points) and 2.9 min (bands at 2 k-points) on 16 vCPUs.", "Our DFT code, HSE06 single point (8 atoms, 75 k-points): 60 s on 16 vCPUs (AMD EPYC).", "Our DFT code, r²SCAN single point with band energies (8 atoms, 75 k-points, bands at 4 k-points): 10 s on 4 vCPUs (AMD EPYC 9R45).", "Our DFT code, r²SCAN DFPT permittivity and Born charges with their ground state (8 atoms, 48 k-points): 8.1 min on 4 vCPUs (Intel Xeon 6975P-C).", "Our DFT code, r²SCAN DFPT Γ-point phonons with their ground state (8 atoms, 48 k-points): 46 min on 4 vCPUs (AMD EPYC).", "pydefect, finite-size charge corrections, 18 runs: 2 to 4 s each on 4 vCPUs, summing to 47 s.", "Its runs, timed or not, include those on the perfect crystal, and the semilocal search for the defect's structures."]}}